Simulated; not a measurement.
{"formula": "KTlBeBr4", "space_group": "P2_1/m", "property": "electric field gradients and quadrupole couplings", "method": {"name": "r²SCAN+rVV10", "program": "dft", "known_error": "In our tests on 74 crystals, 83 quadrupole couplings of various elements lay typically 10% from the measured ones, and within 25% four times in five, though small ones can be far off."}, "notes": ["The gradients are for atoms at rest. Vzz is the tensor's principal value of largest size. A coupling is the size of eQVzz/h, for the isotope's tabulated quadrupole moment Q (Stone, IAEA, INDC(NDS)-0833, 2021). A site's number counts its element's sites in the structure's order.", "Spin–orbit coupling is left out, which can move the gradients at and beside Tl. In our tests it moved some heavy elements' by next to nothing, and Bi's in Bi₂Se₃ by over half.", "We haven't compared a gradient at Tl with measurement, so the known error doesn't cover it.", "The remaining notes are on the crystal's structure and ground state.", "Without spin–orbit coupling, the gap in r²SCAN+rVV10 of a halide of Tl or Pb is typically about 10% too narrow.", "With spin–orbit coupling a gap in r²SCAN+rVV10 is usually too narrow, so it needn't be nearer the real one than the gap without."], "values": {"sites": {"K": {"Vzz_1e21_V_per_m2": -1.19, "asymmetry": 0.64, "isotope": "39K", "quadrupole_coupling_size_MHz": 1.74, "highest_NQR_line_MHz": 0.926}, "Tl": {"Vzz_1e21_V_per_m2": 1.93, "asymmetry": 0.26}, "Be": {"Vzz_1e21_V_per_m2": 0.048, "asymmetry": 0.57, "isotope": "9Be", "quadrupole_coupling_size_MHz": 0.062, "highest_NQR_line_MHz": 0.032}, "Br1": {"Vzz_1e21_V_per_m2": 19.7, "asymmetry": 0.36, "Vzz_axis": "towards a neighbouring Be", "isotope": "79Br", "quadrupole_coupling_size_MHz": 147, "highest_NQR_line_MHz": 75.0}, "Br2": {"Vzz_1e21_V_per_m2": 19.0, "asymmetry": 0.11, "Vzz_axis": "towards a neighbouring Be", "isotope": "79Br", "quadrupole_coupling_size_MHz": 142, "highest_NQR_line_MHz": 71.0}, "Br3": {"Vzz_1e21_V_per_m2": 13.7, "asymmetry": 0.1, "Vzz_axis": "towards a neighbouring Be", "isotope": "79Br", "quadrupole_coupling_size_MHz": 102, "highest_NQR_line_MHz": 51.1}}}, "structure": {"cell": {"a": 6.687, "b": 7.083, "c": 9.287, "beta": 109.74}, "sites": [["K", "2e", 0.1984, 0.25, 0.0312], ["Tl", "2e", 0.3135, 0.25, 0.5916], ["Be", "2e", 0.8157, 0.25, 0.2218], ["Br", "2e", 0.5911, 0.25, 0.3451], ["Br", "2e", 0.6572, 0.25, 0.9702], ["Br", "4f", -0.0221, 0.5026, 0.716]], "relaxed_in": "r²SCAN+rVV10", "starting_structure": "a calculated one from the Alexandria database"}, "ground_state": {"method": "r²SCAN+rVV10", "program": "dft", "energy_above_hull_meV_per_atom": 0, "magnetic_order": "none"}, "notes_on_the_results": {"notes": ["By Löwdin's projections, Br1's p orbital along the axis of Vzz holds 1.64 electrons, and the two across it 1.87 each on average; Br2's p orbital along the axis of Vzz holds 1.65 electrons, and the two across it 1.91 each on average; Br3's p orbital along the axis of Vzz holds 1.67 electrons, and the two across it 1.85 each on average. These counts move charge from anions to cations, so they compare only between sites with like neighbours, and to about 0.03 electron. In our tests such counts followed large changes of a gradient, but not always those of about 10%."]}, "run_times": {"this_property": ["r²SCAN+rVV10 single point with electric field gradients (14 atoms, 96 k-points): 6 s on 16 vCPUs (AMD EPYC).", "r²SCAN+rVV10 single point (14 atoms, 96 k-points): 14 s on 16 vCPUs (Intel Xeon).", "Together these used 5.3 vCPU-minutes."]}}